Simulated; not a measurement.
{"formula": "Ag2VI3O11", "space_group": "Pbca", "property": "formation and cohesive energy", "units": {"formation energy": "eV per atom", "cohesive energy": "eV per atom"}, "notes": ["These energies are for 0 K, without zero-point motion, and without spin–orbit coupling unless their method names it.", "The starting structure is a measured one from the Crystallography Open Database, with 136 atoms in the primitive cell.", "The ground states with a U are in PBE+U (U = 2.4 eV on V).", "A method without structure_from relaxed the crystal itself. Its time sums all of its runs on this crystal, with any search of magnetic orders. A method with structure_from starts from that ground state, whose runs its time leaves out, and so does one with relaxed_again_from, which then relaxes the crystal by its own method. Runs on elements and free atoms, which many crystals share, are mostly left out too. Machines differ, so like runs' times can differ severalfold. K-points are counted before symmetry."], "calculated": {"the local density approximation": [{"method": "LDA", "program": "our DFT code", "notes": ["Its PAW files were made for PBE, and in tests two programs' LDA formation energies typically differed by 0.01 eV per atom, and by 0.02 in oxides."], "values": {"formation energy": -0.936}, "vCPU_hours": 10.0, "longest_run": "Our DFT code, LDA relaxation (136 atoms, 18 k-points, 16 steps): 5.0 min on 16 vCPUs (AMD EPYC)"}], "GGAs": [{"method": "BLYP", "program": "our DFT code", "values": {"formation energy": -0.648}, "vCPU_hours": 6.7, "longest_run": "Our DFT code, BLYP relaxation (136 atoms, 18 k-points, 16 steps): 8.4 min on 16 vCPUs (AMD EPYC)"}, {"method": "PBE", "program": "our DFT code", "values": {"formation energy": -0.657}, "vCPU_hours": 7.4, "longest_run": "Our DFT code, PBE relaxation (136 atoms, 18 k-points, 14 steps): 6.8 min on 16 vCPUs (AMD EPYC)"}, {"method": "PBEsol", "program": "our DFT code", "values": {"formation energy": -0.726}, "vCPU_hours": 8.8, "longest_run": "Our DFT code, PBEsol relaxation (136 atoms, 18 k-points, 15 steps): 6.6 min on 16 vCPUs (AMD EPYC)"}, {"method": "revPBE", "program": "our DFT code", "caution": "Some of these results are doubtful; see the notes after them.", "values": {"formation energy": -0.532}, "vCPU_hours": 8.7, "longest_run": "Our DFT code, revPBE relaxation (136 atoms, 18 k-points, 18 steps): 11 min on 16 vCPUs (AMD EPYC)", "notes_on_the_results": {"notes": ["Its layers, chains or molecules are all but unbound in this functional, so its volume probably depends on where the relaxation stopped."]}}, {"method": "RPBE", "program": "our DFT code", "caution": "Some of these results are doubtful; see the notes after them.", "values": {"formation energy": -0.539}, "vCPU_hours": 13, "longest_run": "Our DFT code, RPBE relaxation, unconverged (136 atoms, 18 k-points, 30 steps): 20 min on 16 vCPUs (AMD EPYC)", "notes_on_the_results": {"notes": ["Its relaxation moved far from the starting structure, so its bonding may differ from the real crystal's.", "Its layers, chains or molecules are all but unbound in this functional, so its volume probably depends on where the relaxation stopped."]}}], "GGAs with dispersion forces": [{"method": "PBE+D3", "program": "our DFT code", "values": {"formation energy": -0.693}, "vCPU_hours": 8.8, "longest_run": "Our DFT code, PBE+D3 single point (136 atoms, 12 k-points, spin-polarised): 6.5 min on 16 vCPUs (Intel Xeon)"}, {"method": "revPBE+D3", "program": "our DFT code", "values": {"formation energy": -0.604}, "vCPU_hours": 7.6, "longest_run": "Our DFT code, revPBE+D3 relaxation (136 atoms, 9 k-points, 9 steps): 7.9 min on 16 vCPUs (Intel Xeon)"}], "meta-GGAs": [{"method": "r²SCAN", "program": "our DFT code", "values": {"formation energy": -0.74, "cohesive energy": 3.41}, "vCPU_hours": 11, "longest_run": "Our DFT code, r²SCAN single point (136 atoms, 12 k-points, spin-polarised): 9.2 min on 16 vCPUs (Intel Xeon)"}, {"method": "r²SCAN+D3", "program": "our DFT code", "values": {"formation energy": -0.76}, "vCPU_hours": 9.5, "longest_run": "Our DFT code, r²SCAN+D3 relaxation (136 atoms, 18 k-points, 14 steps): 7.5 min on 16 vCPUs (Intel Xeon)"}, {"method": "r²SCAN+D4", "program": "our DFT code", "values": {"formation energy": -0.781}, "vCPU_hours": 14, "longest_run": "Our DFT code, r²SCAN+D4 relaxation (136 atoms, 18 k-points, 14 steps): 14 min on 16 vCPUs (AMD EPYC)"}, {"method": "r²SCAN+rVV10", "program": "our DFT code", "values": {"formation energy": -0.794, "cohesive energy": 3.56}, "vCPU_hours": 11, "longest_run": "Our DFT code, r²SCAN+rVV10 single point (136 atoms, 64 k-points): 7.0 min on 16 vCPUs (Intel Xeon)"}, {"method": "r²SCAN+rVV10, corrected for spin–orbit coupling", "program": "our DFT code", "structure_from": "r²SCAN+rVV10", "spin_orbit_shift_from": {"formation energy": "r²SCAN+rVV10+SOC in our DFT code"}, "values": {"formation energy": -0.781}, "vCPU_hours": 11, "longest_run": "Our DFT code, r²SCAN+rVV10+SOC single point with band energies (136 atoms, 12 k-points, bands at 14 k-points): 28 min on 16 vCPUs (Intel Xeon)"}, {"method": "r²SCAN, corrected for spin–orbit coupling", "program": "our DFT code", "structure_from": "r²SCAN", "spin_orbit_shift_from": {"formation energy": "r²SCAN+SOC in our DFT code"}, "values": {"formation energy": -0.728}, "vCPU_hours": 4.3, "longest_run": "Our DFT code, r²SCAN+SOC single point with band energies (136 atoms, 9 k-points, bands at 13 k-points): 9.3 min on 16 vCPUs (Intel Xeon)"}], "functionals with a Hubbard U": [{"method": "PBE+U", "program": "our DFT code", "is_fitted_to_such_measurements": true, "notes": ["The reference energies of O₂, F₂, Cl₂ and each metal with a U, and most values of U, were fitted to measured formation enthalpies, which may have included this crystal's."], "values": {"formation energy": -0.925}, "vCPU_hours": 6.4, "longest_run": "Our DFT code, PBE+U relaxation (136 atoms, 18 k-points, 13 steps): 5.3 min on 16 vCPUs (AMD EPYC)"}], "hybrid functionals": [{"method": "B3LYP", "program": "our DFT code", "values": {}, "vCPU_hours": 28, "longest_run": "Our DFT code, B3LYP relaxation (136 atoms, 4 k-points, 14 steps): 24 min on 32 vCPUs (Intel Xeon)"}, {"method": "HSE06", "program": "our DFT code", "values": {"formation energy": -0.616}, "vCPU_hours": 31, "longest_run": "Our DFT code, HSE06 relaxation (136 atoms, 4 k-points, 11 steps): 20 min on 32 vCPUs (Intel Xeon)", "notes_on_the_results": {"notes": ["Its formation energy is from fcc Ag (space group Fm-3m), bcc V (space group Im-3m, ferromagnetic in the lowest state that our search found in HSE06, unlike the real metal; the moments lower it by about 35 meV per atom), solid I₂ (space group Cmce) and O₂ molecules."]}}, {"method": "HSE06+D3", "program": "our DFT code", "values": {"formation energy": -0.632}, "vCPU_hours": 389, "longest_run": "Our DFT code, HSE06+D3 single point, unfinished (136 atoms, 4 k-points): 10 h on 32 vCPUs (Intel Xeon)", "notes_on_the_results": {"notes": ["Its formation energy is from fcc Ag (space group Fm-3m), bcc V (space group Im-3m, ferromagnetic in the lowest state that our search found in HSE06+D3, unlike the real metal; the moments lower it by about 35 meV per atom), solid I₂ (space group Cmce) and O₂ molecules."]}}, {"method": "PBE0", "program": "our DFT code", "values": {}, "vCPU_hours": 38, "longest_run": "Our DFT code, PBE0 relaxation (136 atoms, 4 k-points, 12 steps): 42 min on 32 vCPUs (Intel Xeon)"}, {"method": "r²SCAN0", "program": "our DFT code", "values": {}, "vCPU_hours": 34, "longest_run": "Our DFT code, r²SCAN0 relaxation (136 atoms, 4 k-points, 11 steps): 27 min on 32 vCPUs (Intel Xeon)"}, {"method": "r²SCANh", "program": "our DFT code", "values": {}, "vCPU_hours": 26, "longest_run": "Our DFT code, r²SCANh relaxation (136 atoms, 4 k-points, 11 steps): 18 min on 32 vCPUs (Intel Xeon)"}, {"method": "HSE06, corrected for spin–orbit coupling", "program": "our DFT code", "structure_from": "HSE06", "spin_orbit_shift_from": {"formation energy": "r²SCAN+SOC in our DFT code"}, "values": {"formation energy": -0.604}, "vCPU_hours": 35, "longest_run": "Our DFT code, HSE06+SOC single point with band energies (136 atoms, 4 k-points, bands at 1 k-point): 50 min on 32 vCPUs (Intel Xeon)", "notes_on_the_results": {"notes": ["Its formation energy is from fcc Ag (space group Fm-3m), bcc V (space group Im-3m, ferromagnetic in the lowest state that our search found in HSE06, unlike the real metal; the moments lower it by about 35 meV per atom), solid I₂ (space group Cmce) and O₂ molecules."]}}]}, "without_a_value": [{"methods": ["HSEsol in our DFT code", "AM05 in VASP", "BEEF-vdW in VASP", "vdW-DF2 in VASP", "rev-vdW-DF2 in VASP", "optB86b-vdW in VASP", "optB88-vdW in VASP", "vdW-DF-cx in VASP", "vdW-DF3-opt2 in VASP", "rVV10 in VASP", "LAK in VASP", "PBEsol in VASP", "r²SCAN in VASP", "PBE in VASP", "SCAN in VASP", "revTPSS in VASP", "MS2 in VASP"], "why": "It gave no result. It was stopped before it finished."}, {"methods": ["r²SCAN in ABINIT"]}, {"methods": ["r²SCAN-L in VASP"], "why": "Our set-up doesn't run it."}, {"methods": ["OFR2 in VASP"], "why": "Our set-up doesn't run it."}]}